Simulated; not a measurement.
{"material": "amorphous Si₃N₄", "defect": "interstitial K", "method": "These results are calculated by density functional theory, in the hybrid HSE06 unless a key names another functional. The film is modelled by 6 periodic cells, with no surface, which were chosen from 32 for a low energy, a wide gap and few dangling bonds. First learned NEP potentials quenched them from the melt at about 20 K/ps and a chosen density, with springs against gas molecules, and the learned PET-MAD-S 1.6 annealed those. r²SCAN then aged each by keeping whichever of over 100 local disturbances lowered it, and r²SCAN+rVV10 relaxed it to zero stress. Plain r²SCAN then relaxed its atoms once more. Each site is a random hollow of a cell. The film only relaxes about the defect, and isn't melted or annealed with it, so an impurity that was there during growth may be bonded otherwise. The search can move the defect by a bond or more, and to another place at each charge. Our plane-wave PAW DFT code relaxed each charge at fixed volume and spin, first in r²SCAN (500 eV) from distorted starts and from the neighbouring charges' structures, and then in HSE06 (450 eV) from the best of those, at Γ. Spin–orbit coupling and zero-point motion are left out. Charged cells have Kumagai and Oba's correction, and vertical levels that of Gake et al., both in our own code, with the film's dielectric constants from perturbation theory in r²SCAN, at Γ in one to three of its cells.", "known_error": "In our tests, mostly on vacancies, H and main-group guests in oxides and nitrides, a site's thermodynamic level in HSE06 moved by 0.05 eV in VASP at the same structures (root mean square), by 0.2 in a cell four times as large, and by 0.2 with 60% more starts, which moved a mean of six sites by 0.1. Most hardly moved, and a few by 1 eV or more. Those starts moved HSE06's vertical levels by 0.4 eV, and formation energies in both HSE06 and r²SCAN by 0.2, apart from two sites in Si₃N₄. Where we compared them, HSE06's gaps of such cells lay from about 1.5 eV under measured ones (SiO₂ and AlN) to about 1 over (Nb₂O₅), so whether a level near an edge is in a real film's gap isn't settled.", "check_against_measurements": "We found no measured level of an identified defect in an amorphous nitride. In HSE06, eleven vertical levels in amorphous oxides were 0.9 eV from measured absorption, photoemission and detrapping energies (root mean square), which misses our bar of 0.6, though an absorption also has the attraction that these leave out. The error in a change was 1.2 eV, against 2.1 for predicting none. HSE06's thermodynamic levels in two silicate glasses failed against redox potentials in melts: under 80% of pairs were in order, and changes were worse than predicting none. A melt compensates each charge and these cells don't, and the errors follow the defect's charge, by about 1 eV for each unit.", "definitions": "A level is the Fermi level at which two relaxed charges are equal in energy, whatever barrier lies between them. A vertical level keeps the atoms of its first charge, and has no attraction between electron and hole. Each method's edges are its own highest filled and lowest empty levels of the same cell with nothing added. They can be tail states, and they and the film's own traps can lie on the miscoordinated atoms that a fast quench leaves. U is the level at which a charge gains an electron less that at which it loses one. It is given only at sites where every carrier is on or beside the defect, and the spin on the K changes in both steps with no bond between anions made or broken, so its mean needn't be the difference of the mean levels. A carrier counts as spread if under about half of it lies in a sphere of 15 atoms' volume. So small a cell can't hold a shallow, hydrogen-like state. A state with no unpaired electron is spin-restricted. Each method has its own state of each charge, which is the lowest that it found, except that one with a spread carrier has to be 0.7 eV lower to count, and one with a carrier trapped elsewhere 0.5 eV. Charges that weren't tried can be lower, as the film itself can trap further carriers. A bond is any contact within 0.45 Å of the covalent radii's sum that no third atom bridges at over 80°. Formation energies have the Fermi level at the method's own valence edge, and exchange atoms with bcc K. They leave out what the glass itself gained, where undoing the defect shows a gain. If the K held all the change, its formal valence would be the charge. An atom's spin or share is that in its Voronoi cell.", "charges_tried": ["+1", "0"], "site": "2 of 6", "place_angstrom": [6.05, 3.17, 4.57], "the_host_cells_atoms_by_number_of_bonds_in_r2scan": {"N": {"2": 1, "3": 60, "4": 3}, "Si": {"4": 46, "5": 2}}, "structure_before_relaxing_made_from_the_r2scan_host": {"lattice_angstrom": [[10.619, -0.158, -0.106], [-0.158, 10.69, -0.141], [-0.106, -0.141, 10.479]], "positions_angstrom": {"N1": [0.55, 4.46, 7.62], "N2": [4.6, 6.64, 1.6], "N3": [0.06, 0.04, 9.48], "N4": [8.17, 7.61, 5.54], "N5": [5.01, 1.41, 7.91], "N6": [9.99, 6.92, 7.73], "N7": [3.79, 0.19, 2.84], "N8": [1.54, 6.43, 2.78], "N9": [5.34, 2.45, 2.53], "N10": [9.63, 4.79, 9.61], "N11": [8.57, 9.39, 0.23], "N12": [2.85, 2.61, 3.83], "N13": [8.96, 4.4, 1.33], "N14": [6.06, 8.9, 1.23], "N15": [9.39, 5.34, 3.94], "N16": [0.97, 1.73, 7.36], "N17": [8.9, 1.53, 7.37], "N18": [7.3, 2.91, 9.3], "N19": [1.65, 4.62, 5.12], "N20": [2.07, 8.1, 8.61], "N21": [0.48, 9.07, 1.73], "N22": [0.34, 3.34, 2.8], "N23": [2.88, 5.61, 7.9], "N24": [4.03, 3.67, 6.18], "N25": [1.42, 6.94, 6.08], "N26": [4.28, 9.87, 5.14], "N27": [3.47, 9.45, 0.34], "N28": [5.15, 1.53, 4.97], "N29": [1.36, 10.52, 4.1], "N30": [-0.05, 8.21, 4.43], "N31": [8.09, 2.64, 3.16], "N32": [10.11, 2.69, 4.92], "N33": [9.4, 1.93, 0.3], "N34": [3.03, 3.09, 8.62], "N35": [6.72, 2.96, 6.47], "N36": [8.3, 8.12, 2.8], "N37": [1.63, 1.11, 1.49], "N38": [6.93, 7.29, 7.66], "N39": [3.98, 5.3, 3.74], "N40": [2.85, 8.22, 4.15], "N41": [4.43, 7.19, 9.51], "N42": [4.89, 9.41, 8.45], "N43": [5.58, 4.73, 8.1], "N44": [5.77, 7.71, 4.06], "N45": [2.2, 6.57, 0.4], "N46": [4.1, 1.62, 0.25], "N47": [9.72, 0.06, 5.54], "N48": [6.36, 5.55, 5.37], "N49": [7.35, 0.08, 9.34], "N50": [6.81, -0.2, 6.52], "N51": [6.74, 5.3, 2.7], "N52": [0.83, 9.57, 6.78], "N53": [9.88, 0.44, 2.74], "N54": [7.0, 0.95, 1.13], "N55": [2.98, 3.95, 1.55], "N56": [4.83, 7.48, 6.45], "N57": [7.17, 5.92, -0.07], "N58": [9.87, 6.99, 0.83], "N59": [8.34, 4.55, 7.32], "N60": [5.41, 4.22, 0.36], "N61": [8.78, 9.35, 7.65], "N62": [2.68, 0.18, 8.81], "N63": [6.59, 10.54, 3.47], "N64": [0.72, 2.88, 10.04], "Si65": [0.19, 9.79, 5.16], "Si66": [4.62, 8.1, 0.63], "Si67": [0.58, 10.62, 2.52], "Si68": [3.36, 0.32, 1.18], "Si69": [1.91, 2.86, 2.38], "Si70": [5.16, 2.37, 6.41], "Si71": [6.01, 0.01, 8.06], "Si72": [3.22, 4.07, 4.69], "Si73": [8.54, 7.73, 7.23], "Si74": [5.89, 0.03, 5.09], "Si75": [6.84, 1.52, 2.72], "Si76": [4.31, 8.19, 5.04], "Si77": [7.69, 1.59, 10.31], "Si78": [8.51, -0.06, 6.72], "Si79": [5.98, 5.63, 1.19], "Si80": [5.6, 5.83, 3.87], "Si81": [3.21, 9.35, 9.07], "Si82": [0.13, 4.29, 4.31], "Si83": [1.45, 7.29, 4.33], "Si84": [6.7, 8.83, 2.92], "Si85": [3.69, 1.57, 9.02], "Si86": [9.71, 1.98, 3.33], "Si87": [8.93, 9.93, 9.21], "Si88": [9.95, 3.58, 0.15], "Si89": [8.23, 4.39, 2.87], "Si90": [1.65, 5.39, 6.66], "Si91": [4.47, 3.08, 1.15], "Si92": [3.94, 4.32, 7.79], "Si93": [1.3, 3.11, 8.44], "Si94": [10.22, 1.64, 6.21], "Si95": [6.99, 10.07, 0.37], "Si96": [4.25, 1.71, 3.57], "Si97": [9.39, 8.5, 1.46], "Si98": [3.05, 5.73, 2.02], "Si99": [9.09, 7.19, 4.14], "Si100": [6.51, 7.19, 5.89], "Si101": [0.37, 1.46, 0.15], "Si102": [1.14, 0.17, 8.07], "Si103": [8.85, 5.76, 0.32], "Si104": [7.93, 2.86, 7.65], "Si105": [2.77, 6.66, 9.3], "Si106": [0.94, 7.31, 1.36], "Si107": [5.31, 7.75, 8.09], "Si108": [6.71, 4.64, 6.7], "Si109": [2.96, 9.94, 4.0], "Si110": [6.38, 4.36, 9.57], "Si111": [0.9, 7.96, 7.35], "Si112": [9.78, 5.19, 8.0], "K113": [6.05, 3.17, 4.57]}}, "gap_in_hse06_ev": 4.48, "gap_in_r2scan_ev": 3.59, "levels": [{"charges": "+1/0", "above_valence_edge_in_hse06_ev": 2.95, "below_conduction_edge_in_hse06_ev": 1.53, "above_valence_edge_in_r2scan_ev": 2.27, "notes_on_hse06": ["Here a carrier lies mainly on the film's atoms beyond the defect's first neighbours at charge 0, in a trap that the film has anyway or that the defect made."]}], "states_in_hse06": [{"charge": "+1", "unpaired_electrons": 0, "lowest_of_the_charges_tried_at_fermi_levels": "below 2.95 eV", "formation_energy_in_r2scan_ev": 0.73, "correction_included_in_hse06_ev": 0.44, "bonds_of_the_added_K": "N at 2.27, N at 2.34, N at 2.50, N at 2.62, N at 2.65, N at 2.74, N at 3.14 Å", "other_minima": [{"uncorrected_energy_over_this_in_hse06_ev": 0.17, "unpaired_electrons": 0}], "unpaired_electrons_tried_in_either_method": [0], "starts": {"HSE06": 2, "r²SCAN": 8}, "largest_force_ev_per_angstrom": 0.05, "relaxed_positions_of_atoms_that_moved_over_0.15_angstrom": {"N17": [8.82, 1.62, 7.25], "N31": [8.17, 2.61, 2.87], "N35": [6.48, 3.09, 6.85], "N43": [5.44, 4.87, 8.29], "Si86": [9.78, 1.96, 3.18], "Si89": [8.3, 4.43, 2.7], "Si104": [7.85, 2.91, 7.78], "Si108": [6.56, 4.82, 6.96], "K113": [7.79, 3.43, 5.03]}}, {"charge": "0", "unpaired_electrons": 1, "carriers": "some trapped elsewhere in the film", "lowest_of_the_charges_tried_at_fermi_levels": "above 2.95 eV", "formation_energy_in_r2scan_ev": 2.99, "bonds_of_the_added_K": "N at 2.27, N at 2.35, N at 2.50, N at 2.63, N at 2.69, N at 2.77, N at 2.97, N at 3.12 Å", "atoms_with_most_spin": [{"atom": "Si95", "spin": 0.55, "from_the_added_atom_angstrom": 6.3, "bonds": "N at 1.75, N at 1.75, N at 1.77, N at 2.23 Å"}], "other_minima": [{"uncorrected_energy_over_this_in_hse06_ev": 0.21, "unpaired_electrons": 1}], "unpaired_electrons_tried_in_either_method": [1], "starts": {"HSE06": 3, "r²SCAN": 22}, "largest_force_ev_per_angstrom": 0.009, "relaxed_positions_of_atoms_that_moved_over_0.15_angstrom": {"N14": [6.02, 8.79, 1.41], "N17": [8.85, 1.66, 7.2], "N31": [8.16, 2.59, 2.84], "N32": [10.16, 2.64, 4.78], "N35": [6.48, 3.07, 6.86], "N43": [5.44, 4.86, 8.3], "N49": [7.47, 0.24, 9.13], "N54": [6.94, 0.81, 1.02], "Si70": [5.03, 2.36, 6.52], "Si75": [6.86, 1.41, 2.58], "Si86": [9.78, 1.96, 3.15], "Si89": [8.29, 4.42, 2.7], "Si95": [6.81, 9.86, 0.28], "Si104": [7.86, 2.9, 7.8], "Si108": [6.56, 4.79, 6.97], "K113": [7.78, 3.38, 5.02]}}]}